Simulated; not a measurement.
{"formula": "C10H18BF3NO3PS", "space_group": "P-1", "property": "refractive index and optical absorption", "method": {"name": "r²SCAN+rVV10 by independent particles, moved to HSE06's gap, without excitons, local fields, phonons or spin–orbit coupling", "program": "dft", "known_error": "In our tests on three crystals of molecules or rare-gas atoms the refractive index was 6 to 9% too high, partly because their relaxed cells are denser than the measured ones."}, "notes": ["Local fields, which are strong in a molecule or a molecular ion, would lower the index most along its bonds, and can halve the birefringence, though they hardly changed a carbonate's.", "The onsets rest on HSE06's gap, which is too narrow in such crystals, and leave out excitons, which lower a real edge and so take back much of that error, or reverse it. In our two tests, that gap lay 0.3 and 0.4 eV above the measured edge of absorption.", "Coordinates of k are in the reciprocal axes of the conventional cell.", "The remaining notes are on the crystal's structure and ground state.", "In a crystal of molecules, the gap in r²SCAN+rVV10 was typically 35 to 45% narrower than by G₀W₀ in our tests."], "values": {"refractive_index_at_long_wavelengths": 1.65, "electronic_permittivity": 2.71, "refractive_index_at_589_nm": 1.68, "refractive_index_at_589_nm_by_polarisation": {"at 23° from a": 1.55, "at 17° from b": 1.72, "at 44° from c": 1.75}, "birefringence_at_long_wavelengths": 0.17, "birefringence_at_589_nm": 0.196, "abbe_number": 29, "onset_of_direct_absorption_at_1_per_μm_eV": 4.43, "onset_above_band_gap_eV": 0.03, "onset_of_direct_absorption_at_10_per_μm_eV": 4.44, "direct_absorption_at_589_nm_per_μm": 0, "efficiency_of_an_ideal_solar_cell_0.5_μm_thick_by_direct_absorption_percent": 0.0}, "structure": {"cell": {"a": 8.01, "b": 8.661, "c": 11.388, "alpha": 107.71, "beta": 105.78, "gamma": 90.49}, "sites": [["C", "2i", 0.016, 0.3346, 0.1163], ["C", "2i", 0.1334, 0.8806, 0.3678], ["C", "2i", 0.1384, 0.047, 0.4152], ["C", "2i", 0.2217, 0.7917, 0.4463], ["C", "2i", 0.2155, 0.3096, 0.5756], ["C", "2i", 0.3186, 0.8697, 0.572], ["C", "2i", 0.3098, 0.2399, 0.9047], ["C", "2i", 0.3415, 0.3963, 0.5329], ["C", "2i", 0.4086, 0.6591, 0.1718], ["C", "2i", 0.4235, 0.9781, 0.1384], ["H", "2i", 0.0565, 0.8194, 0.2694], ["H", "2i", 0.0668, 0.1165, 0.3568], ["H", "2i", 0.0827, 0.3307, 0.5323], ["H", "2i", 0.2088, 0.6594, 0.4062], ["H", "2i", 0.2189, 0.141, 0.8971], ["H", "2i", 0.2396, 0.3566, 0.6796], ["H", "2i", 0.2403, 0.3378, 0.8783], ["H", "2i", 0.3113, 0.3542, 0.4281], ["H", "2i", 0.328, 0.5265, 0.5643], ["H", "2i", 0.3182, 0.6914, 0.2294], ["H", "2i", 0.3365, 0.6162, 0.0698], ["H", "2i", 0.3835, 0.7955, 0.6287], ["H", "2i", 0.332, 0.0189, 0.1944], ["H", "2i", 0.3511, 0.9211, 0.0375], ["H", "2i", 0.3954, 0.2886, 1.0031], ["H", "2i", 0.4762, 0.3764, 0.5735], ["H", "2i", 0.4844, 0.5634, 0.1962], ["H", "2i", 0.4903, 0.9177, 0.8519], ["B", "2i", 0.3224, 0.0507, 0.6234], ["P", "2i", 0.4469, 0.1653, 0.8019], ["O", "2i", 0.0445, 0.6132, 0.6641], ["O", "2i", 0.1548, 0.8772, 0.8297], ["O", "2i", 0.2925, 0.6331, 0.8526], ["N", "2i", 0.2273, 0.1324, 0.5383], ["S", "2i", 0.1363, 0.701, 0.7968], ["F", "2i", 0.0427, 0.7481, 0.0099], ["F", "2i", 0.037, 0.4937, 0.1293], ["F", "2i", 0.1735, 0.2888, 0.1622]], "relaxed_in": "r²SCAN+rVV10", "starting_structure": "a measured one from the Crystallography Open Database"}, "ground_state": {"method": "r²SCAN+rVV10", "program": "dft", "energy_above_hull_meV_per_atom": 293, "magnetic_order": "none"}, "notes_on_the_results": {"notes": ["Every transition is moved up by 0.71 eV, which makes the least direct gap 4.43 eV, as in HSE06. The band gap in HSE06 is 4.40 eV, and without phonons nothing is absorbed between the two.", "The transition across r²SCAN+rVV10's least direct gap, at the zone-boundary point k = (0, 0, 0.5), is forbidden or nearly so: its Kane energy 2|p|²/m is under 0.01 eV. The first transition at that point whose mean Kane energy is 1 eV or more lies 0.20 eV higher. But absorption is strong just above that gap, so the transition across the least direct gap doesn't describe the edge.", "Some polarisation reaches 1 per μm at 4.43 eV, and each has done so by 5.83 eV. But they don't all reach it at once until 6.34 eV.", "Up to 11 eV, the mean ε₂, smoothed by 0.1 eV, has 5 peaks, of which the lowest in energy and the most prominent are 1.6 at 4.5 eV, 1.8 at 5.4 eV, 1.7 at 5.9 eV and 0.95 at 6.6 eV.", "The remaining notes are on the crystal's structure and ground state.", "Its volume ends 6% smaller than in the measured structure from which it began. The calculation leaves out thermal and zero-point expansion."]}, "run_times": {"this_property": ["HSE06 single point with band energies (76 atoms, 12 k-points, bands at 6 k-points): 49 s on 32 vCPUs (Intel Xeon).", "r²SCAN+rVV10 single point with independent-particle optics (76 atoms, 30 k-points, 294 bands, k·p interpolation between the k-points): 74 s on 16 vCPUs (Intel Xeon).", "r²SCAN+rVV10 single point with independent-particle optics (76 atoms, 30 k-points, 1 k-point for the optics, 113 empty bands): 38 s on 16 vCPUs (AMD EPYC).", "Together these used 56 vCPU-minutes."]}}